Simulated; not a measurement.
{"formula": "FeSnRuO6", "space_group": "P4_2nm", "property": "Bader charges", "method": {"name": "r²SCAN+U (U = 2.5 eV on Fe), with Bader's analysis of the density", "program": "our DFT code", "known_error": "In our tests on over 100 crystals, our DFT code's and VASP's mean charges of an element differed by 0.01 e in the median, and by about 0.3 e at most, in perchlorates, where our DFT code's match a calculation with all the electrons."}, "notes": ["A Bader charge is not an oxidation state: in a salt it's usually smaller, and in an alloy it also counts how the atoms share the space.", "Our own script averages the atoms' charges, and gives any maximum of the density on a bond between two like atoms of a non-metal or metalloid to those atoms.", "Electrons between the atoms, as in an electride, count as an atom's unless the density has a maximum there.", "The values leave out spin–orbit coupling.", "The remaining notes are on the crystal's structure and ground state.", "The magnetic orders were compared without spin–orbit coupling, which is strong on Ru, and can change which is lowest.", "r²SCAN+U can choose the wrong magnetic order, or give one to a crystal that really has none."], "caution": "The crystal's structure or ground state is in some doubt; see the notes after the results.", "structure": {"cell": {"a": 4.638, "c": 9.278}, "sites": [["Fe", "2a", 0, 0, 0], ["Sn", "2a", 0, 0, 0.3307], ["Ru", "2a", 0, 0, 0.665], ["O", "4c", 0.1881, 0.1881, 0.8281], ["O", "4c", 0.1941, 0.1941, 0.506], ["O", "4c", 0.2028, 0.2028, 0.1628]], "relaxed_in": "r²SCAN+U (U = 2.5 eV on Fe)", "starting_structure": "a calculated one from the Alexandria database"}, "values": {"mean_charges_e": {"Fe": 1.99, "Sn": 2.61, "Ru": 2.21, "O": -1.13}, "mean_basin_volumes_Å3": {"Fe": 7.6, "Sn": 9.8, "Ru": 9.8, "O": 12.1}}, "ground_state": {"method": "r²SCAN+U", "program": "our DFT code", "energy_above_hull_meV_per_atom": 35, "magnetic_order": "ferrimagnetic"}, "notes_on_the_results": {"notes": ["The remaining notes are on the crystal's structure and ground state.", "The crystal comes out as a metal with its U, which suits insulators: a U favours moments, and an order of charges or orbitals that would open a gap can be missed."]}, "run_times": {"this_property": ["Our DFT code, r²SCAN+U single point with Bader charges (18 atoms, 432 k-points, spin-polarised): 47 s on 16 vCPUs (AMD EPYC)."]}}